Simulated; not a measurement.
{"formula": "Tm", "space_group": "P6_3/mmc", "property": "sound speeds, the Debye temperature, and rough estimates of the thermal conductivity", "method": {"name": "Christoffel's equation for sound, starting from the crystal as relaxed in vdW-DF-cx", "program": "VASP 6.6.1", "run_in": "vdW-DF-cx", "by_quantity": ["Debye temperature, longitudinal speed of sound, transverse speed of sound: vdW-DF-cx, from the elastic constants"], "in_general": "The elastic constants, from strained cells in the ground state's own method, give the speeds and the Debye temperature. Cahill's model gives the conductivity of a glass, and Slack's formula a rough one for the crystal, with no scattering calculated and the anharmonicity guessed from Poisson's ratio. In our test on 51 measured crystals, with r²SCAN's elastic constants, Slack's was typically off by a factor of 2.6, either way. The ground state's own program gives the stresses. Our own scripts fit the elastic constants to them, and apply the published formulas.", "caveats": ["Our PAW files hold the 4f electrons of Tm in the core, as those of a trivalent ion, so its 4f moments and levels are left out unless a method treats that shell by name."]}, "values": {"longitudinal_sound_speed_of_a_polycrystal_in_km/s": 3.08, "shear_sound_speed_of_a_polycrystal_in_km/s": 1.83, "Debye_mean_of_the_sound_speeds_in_km/s": 2.03, "highest_sound_speed_in_any_direction_in_km/s": 3.17, "lowest_sound_speed_in_any_direction_in_km/s": 1.8, "acoustic_impedance_of_a_polycrystal_in_MRayl": 29.9, "Debye_temperature_from_the_elastic_constants_in_K": 197, "least_lattice_thermal_conductivity_at_300_K_by_Cahill's_model_in_W/(m_K)": 0.39, "lattice_thermal_conductivity_at_300_K_by_Slack's_formula_in_W/(m_K)": null}, "structure": {"cell": {"a": 3.503, "c": 5.435}, "sites": [["Tm", "2c", "1/3", "2/3", 0.25]], "relaxed_in": "vdW-DF-cx", "starting_structure": "a measured one from the Crystallography Open Database"}, "notes_on_the_results": {"notes": ["Sound, from the elastic constants by VASP's vdW-DF-cx: in a polycrystal 3.08 km/s lengthwise and 1.83 in shear, from a bulk modulus of 48.7 GPa, a shear modulus of 32.6 GPa and a density of 9.72 g/cm³. Its acoustic impedance is 29.9 MRayl.", "The three waves' speeds in km/s are 3.08, 1.82 and 1.80 along a; 3.17, 1.80 and 1.80 along c. Over all directions they range from 1.80 to 3.17.", "Debye temperature: 197 K, from a mean speed of 2.03 km/s, which is over the single crystal's directions and weights the slowest waves most.", "Cahill's model gives 0.39 W/(m K) at 300 K for the conductivity that its lattice would have as a glass, which is roughly the least that it could have.", "In vdW-DF-cx it is a metal, whose electrons carry and scatter heat, so Slack's estimate is left out."]}, "run_times": {"this_calculation": ["The learned potential PET-OMat, finite-difference Hessian to precondition DFT's relaxation, 4 runs (2 atoms): 1 to 13 s each on 4 vCPUs (AMD EPYC), summing to 28 s.", "VASP, vdW-DF-cx relaxation in a fixed cell for the elastic constants, 4 runs (2 atoms, 7,935 k-points): from 55 s (1 step) to 5.0 min (3 steps) on 16 vCPUs, summing to 11 min.", "Together these used 2.9 vCPU-hours."]}}